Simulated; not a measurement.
{"formula": "Ti3Pd5", "space_group": "Ibam", "property": "electric field gradients and quadrupole couplings", "method": {"name": "r²SCAN", "program": "our DFT code", "known_error": "In our tests on 74 crystals, 83 quadrupole couplings of various elements lay typically 10% from the measured ones, and within 25% four times in five, though small ones can be far off."}, "notes": ["The gradients are for atoms at rest. Vzz is the tensor's principal value of largest size. A coupling is the size of eQVzz/h, for the isotope's tabulated quadrupole moment Q (Stone, IAEA, INDC(NDS)-0833, 2021). A site's number counts its element's sites in the structure's order."], "caution": "Some of these results are doubtful; see the notes after them.", "values": {"sites": {"Ti1": {"Vzz_1e21_V_per_m2": 2.59, "asymmetry": 0.79, "Vzz_axis": "along a (towards a neighbouring Pd)", "isotope": "49Ti", "quadrupole_coupling_size_MHz": 15.5, "highest_NQR_line_MHz": 3.1}, "Ti2": {"Vzz_1e21_V_per_m2": -0.09, "asymmetry": 0.46, "Vzz_axis": "along a (towards a neighbouring Pd)", "isotope": "49Ti", "quadrupole_coupling_size_MHz": 0.515, "highest_NQR_line_MHz": 0.108}, "Pd1": {"Vzz_1e21_V_per_m2": 5.81, "asymmetry": 0.35, "isotope": "105Pd", "quadrupole_coupling_size_MHz": 92.7, "highest_NQR_line_MHz": 27.2}, "Pd2": {"Vzz_1e21_V_per_m2": -3.85, "asymmetry": 0.62, "isotope": "105Pd", "quadrupole_coupling_size_MHz": 61.4, "highest_NQR_line_MHz": 17.3}, "Pd3": {"Vzz_1e21_V_per_m2": 2.38, "asymmetry": 0.42, "isotope": "105Pd", "quadrupole_coupling_size_MHz": 38.0, "highest_NQR_line_MHz": 11.0}}}, "structure": {"cell": {"a": 5.408, "b": 10.898, "c": 8.275}, "sites": [["Ti", "4a", 0, 0, 0.25], ["Ti", "8j", 0.2041, 0.3528, 0], ["Pd", "4b", 0.5, 0, 0.25], ["Pd", "8g", 0, 0.244, 0.25], ["Pd", "8j", 0.2097, 0.1026, 0]], "relaxed_in": "r²SCAN", "starting_structure": "a guess, made by putting other elements into another crystal's structure, and relaxing or resizing it with learned potentials"}, "ground_state": {"method": "r²SCAN", "program": "our DFT code", "energy_above_hull_meV_per_atom": 3, "magnetic_order": "none"}, "notes_on_the_results": {"notes": ["At Ti2, a coarser mesh of k-points changes the gradient by 19%.", "The gradient at Pd1, Pd2 and Pd3 is what is left of large parts that cancel. In our repeats of gradients over 0.3 × 10²¹ V/m² that passed our other checks, our DFT code's and VASP's sizes differed by over a quarter at 3 of 36 sites of Pd and 12 of 55 of Pt.", "At Pd1, Pd2 and Pd3, a coarser mesh of k-points may change the gradient by up to a quarter, or by 0.04 × 10²¹ V/m² where it is small."]}, "run_times": {"this_property": ["Our DFT code, r²SCAN single point with electric field gradients, 2 runs (16 atoms): 26 s (360 k-points) and 47 s (768 k-points) on 16 vCPUs (Intel Xeon)."]}}